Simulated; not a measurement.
{"material": "amorphous Ni₈₅N₁₅", "nominal_atomic_percent": {"N": 15.0, "Ni": 85.0}, "how_its_cells_were_made": "The learned potential PET-MAD-S 1.6 cooled 6 melts of about 100 atoms (starting temperature 1900 to 2100 K) at 42 to 410 K/ps, with its pressure corrected to DFT's, to 45% of their starting temperature, and then to 300 K in a few ps. VASP, in r²SCAN at one k-point, with collinear spin from a ferromagnetic start, then relaxed each glass's atoms and volume at 0 K. Springs keep nitrogen atoms from pairing while a cell is hot, so a real melt might lose that nitrogen as gas. So fast a quench leaves more disorder than a real glass has, and the composition may really crystallise or unmix.", "cell": "Number 6 of 6. One cell's values scatter about the glass's.", "atoms_in_the_cell": {"N": 14, "Ni": 83}, "structure": {"method": "A learned potential's quench, relaxed in r²SCAN by VASP.", "cubic_cell_side_angstrom": 10.008, "positions_angstrom": {"N": [[9.04, 3.42, 9.36], [9.54, 0.03, 0.17], [2.03, 5.97, 1.5], [8.39, 6.1, 7.86], [6.84, 8.42, 5.9], [3.16, 2.88, 0.22], [4.04, 7.99, 4.87], [1.22, 8.75, 3.72], [6.29, 8.26, 9.56], [9.74, 5.03, 4.31], [3.38, 6.84, 8.09], [8.43, 7.9, 3.04], [5.35, 5.34, 1.29], [6.33, 1.48, 9.69]], "Ni": [[1.69, 2.21, 9.28], [7.24, 9.08, 2.25], [2.17, 1.88, 5.0], [3.86, 8.01, 6.76], [4.76, 2.04, 5.58], [3.02, 1.95, 7.31], [6.82, 4.32, 1.69], [1.42, 5.27, 5.12], [7.12, 4.93, 7.27], [2.07, 7.83, 8.88], [2.22, 9.79, 6.78], [8.23, 2.8, 3.19], [0.23, 1.56, 3.33], [3.36, 4.05, 6.28], [2.97, 0.08, 9.01], [3.62, 3.65, 4.06], [3.23, 4.07, 8.72], [5.46, 9.88, 9.88], [9.68, 5.39, 6.79], [5.96, 3.16, 3.58], [9.73, 9.2, 2.78], [6.92, 1.2, 7.98], [0.55, 4.45, 8.97], [8.87, 5.08, 2.57], [0.78, 3.92, 3.17], [6.76, 0.93, 3.65], [4.33, 1.51, 3.29], [9.77, 3.15, 1.09], [3.47, 1.15, 1.04], [8.8, 3.12, 7.45], [5.57, 4.87, 9.55], [6.49, 0.29, 5.86], [6.18, 6.69, 5.73], [0.39, 5.96, 0.88], [8.16, 8.91, 4.66], [3.94, 7.64, 3.05], [4.7, 5.71, 7.48], [2.07, 4.21, 0.94], [7.2, 3.07, 9.47], [2.67, 5.46, 3.09], [1.0, 0.73, 1.08], [1.28, 3.56, 7.0], [6.19, 1.75, 1.49], [2.36, 9.96, 2.99], [4.54, 7.72, 9.16], [8.45, 7.16, 1.32], [8.41, 5.03, 0.07], [5.91, 7.21, 1.2], [7.12, 6.72, 9.02], [2.1, 7.74, 4.94], [8.29, 7.41, 6.58], [9.72, 6.9, 8.81], [0.58, 9.69, 8.54], [4.71, 2.23, 9.35], [9.27, 1.56, 9.17], [5.75, 8.56, 4.27], [5.13, 5.47, 3.13], [9.63, 6.91, 4.29], [2.27, 2.36, 2.57], [5.41, 3.3, 7.45], [4.38, 3.61, 1.55], [0.47, 1.41, 6.88], [5.55, 4.48, 5.41], [3.82, 9.86, 5.0], [3.71, 6.23, 0.95], [3.84, 6.11, 5.1], [7.11, 2.74, 5.76], [0.54, 9.73, 5.09], [8.57, 0.99, 1.56], [4.64, 0.33, 7.37], [6.39, 8.68, 7.69], [9.77, 3.26, 5.21], [8.7, 1.2, 5.13], [8.0, 9.06, 9.76], [7.97, 4.93, 4.89], [2.03, 5.88, 7.37], [3.11, 8.74, 0.95], [1.53, 7.51, 2.43], [0.39, 8.43, 0.53], [4.95, 9.59, 2.23], [0.61, 7.94, 6.81], [8.73, 9.81, 7.08], [7.13, 6.68, 3.39]]}}, "density": {"method": "The volume that VASP's r²SCAN gave after the learned potential's quench.", "known_error": "Against 31 measured amorphous metals it was 3% high on average, and its root-mean-square error in a change was 9%.", "g_per_cm3": 8.39}}